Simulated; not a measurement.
{"formula": "WMo2Te2Se4", "space_group": "P3m1", "property": "band gap", "method": {"name": "HSE06, without phonons or spin–orbit coupling, but for the values that name the coupling", "program": "dft", "known_error": "In our tests on 27 semiconductors to which it gave under 1 eV, HSE06 missed the measured gap by 0.2 eV on average."}, "notes": ["The change that spin–orbit coupling makes to the gap is from HSE06 made self-consistent with it.", "In our tests on 16 gaps under 4 eV, HSE06 with the coupling was 0.2 eV narrower than measured on average, and it can be 1 eV narrower in an ionic crystal.", "The remaining notes are on the crystal's structure and ground state.", "The ground state's two gaps alone don't show whether spin–orbit coupling has inverted the bands."], "caution": "The crystal's structure or ground state is in some doubt; see the notes after the results.", "values": {"band_gap_eV": 0.78, "gap_type": "direct", "valence_top_at": "H", "conduction_bottom_at": "H", "least_direct_gap_eV": 0.78, "band_gap_with_spin_orbit_eV": 0.47, "least_direct_gap_with_spin_orbit_eV": 0.47}, "structure": {"cell": {"a": 3.379, "c": 20.844}, "sites": [["W", "1a", 0, 0, 0], ["Mo", "1a", 0, 0, 0.3601], ["Mo", "1b", "1/3", "2/3", 0.671], ["Te", "1b", "1/3", "2/3", 0.0894], ["Te", "1b", "1/3", "2/3", 0.9105], ["Se", "1a", 0, 0, 0.5926], ["Se", "1a", 0, 0, 0.7494], ["Se", "1b", "1/3", "2/3", 0.2818], ["Se", "1b", "1/3", "2/3", 0.4385]], "relaxed_in": "r²SCAN+rVV10", "starting_structure": "a calculated one from the Alexandria database"}, "ground_state": {"method": "r²SCAN+rVV10", "program": "dft", "energy_above_hull_meV_per_atom": 65, "band_gap_eV": 0.52, "band_gap_with_spin_orbit_eV": 0.29, "magnetic_order": "none"}, "notes_on_the_results": {"notes": ["The conduction bands are as low at K, to within 0.01 eV.", "The remaining notes are on the crystal's structure and ground state.", "Another structure of this formula, one from the Materials Project in space group P3m1 too but with its atoms arranged differently, lies 9 meV per atom below the crystal."]}, "run_times": {"this_property": ["HSE06 single point with band energies, 2 runs (9 atoms): 47 s (144 k-points, bands at 7 k-points) and 62 s (98 k-points, bands at 8 k-points) on 16 vCPUs.", "HSE06 single point, 2 runs (9 atoms): 20 s (98 k-points) and 33 s (144 k-points) on 16 vCPUs.", "HSE06+SOC single point with band energies, 2 runs (9 atoms, 98 k-points): 4.1 min (bands at 4 k-points) and 4.3 min (bands at 2 k-points) on 32 vCPUs (AMD EPYC).", "Together these used 5.2 vCPU-hours."]}}